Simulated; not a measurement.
{"series": "direct exchange between the top two layers, as the cover changes (dopant: Sn; crystal: Si; face: (001)-2×1; strain: strained by +3.0% in its plane)", "what_changes": "the cover", "about": "These values are gathered from the members' own records, and the series may have further members that aren't given here. A pair of members is compared in the methods that have both. The methods disagree on it if two put it in opposite orders, each by more than any stated margin, and it's otherwise too close to tell if one is within that margin. Signs are counted likewise. A percentage is null where the mean size is within the margin. Agreement between methods doesn't show that they're right.", "quantities": [{"quantity": "the barrier from the lowest earlier minimum on the surface to the saddle, in eV", "methods_and_checks": ["Plane-wave PAW DFT on slabs in the DFT code, with no zero-point terms. A learned potential proposed the structures, r²SCAN+rVV10 converged them, and any other method is a single point on those. This sort of step hasn't been checked against measurements. Where 17 of our saddles' energies from the gas were set against experiments, mostly for small molecules on silicon and metals, r²SCAN+rVV10 was off by 0.38 eV on average (70% of their mean size), and too low in 16. On the same structures the error was 0.30 eV (55%) in rev-vdW-DF2, 0.28 eV (51%) in RPBE. RPBE has no dispersion term, so can put a state that dispersion binds, as it does a large adsorbed molecule, far too high. The methods' agreement is therefore also counted without it."], "members": [{"member": "Cl", "r²SCAN+rVV10": 3.35, "HSE06-D3(BJ)": 3.49, "rev-vdW-DF2": 3.02, "RPBE": 3.07}, {"member": "H", "r²SCAN+rVV10": 3.23, "HSE06-D3(BJ)": 3.24, "rev-vdW-DF2": 2.86, "RPBE": 2.92}, {"member": "none", "note": "Its own record lists a doubt.", "r²SCAN+rVV10": 1.42, "HSE06-D3(BJ)": 1.48, "rev-vdW-DF2": 1.13, "RPBE": 1.15}], "agreement": {"margin": 0.03, "all methods but RPBE": {"on_each_member's_sign": {"agree": 3, "disagree": 0}, "on_each_pair's_order": {"agree": 3, "disagree": 0}}, "all methods": {"on_each_member's_sign": {"agree": 3, "disagree": 0}, "on_each_pair's_order": {"agree": 3, "disagree": 0}}, "HSE06-D3(BJ) against r²SCAN+rVV10": {"on_each_member's_sign": {"agree": 3, "disagree": 0}, "on_each_pair's_order": {"agree": 3, "disagree": 0}, "mean_difference": 0.07, "mean_absolute_difference_as_percent_of_the_mean_size": 2.6, "mean_absolute_difference_in_changes_between_members_as_percent_of_their_mean_size": 6.7}, "rev-vdW-DF2 against r²SCAN+rVV10": {"on_each_member's_sign": {"agree": 3, "disagree": 0}, "on_each_pair's_order": {"agree": 3, "disagree": 0}, "mean_difference": -0.33, "mean_absolute_difference_as_percent_of_the_mean_size": 12.4, "mean_absolute_difference_in_changes_between_members_as_percent_of_their_mean_size": 4.1}, "RPBE against r²SCAN+rVV10": {"on_each_member's_sign": {"agree": 3, "disagree": 0}, "on_each_pair's_order": {"agree": 3, "disagree": 0}, "mean_difference": -0.287, "mean_absolute_difference_as_percent_of_the_mean_size": 10.8, "mean_absolute_difference_in_changes_between_members_as_percent_of_their_mean_size": 2.1}}}, {"quantity": "the largest rise on the whole way from the reactants to the products, any desorption included, in eV", "methods_and_checks": ["Plane-wave PAW DFT on slabs in the DFT code, with no zero-point terms. A learned potential proposed the structures, r²SCAN+rVV10 converged them, and any other method is a single point on those. This sort of step hasn't been checked against measurements. Where 17 of our saddles' energies from the gas were set against experiments, mostly for small molecules on silicon and metals, r²SCAN+rVV10 was off by 0.38 eV on average (70% of their mean size), and too low in 16. On the same structures the error was 0.30 eV (55%) in rev-vdW-DF2, 0.28 eV (51%) in RPBE. RPBE has no dispersion term, so can put a state that dispersion binds, as it does a large adsorbed molecule, far too high. The methods' agreement is therefore also counted without it."], "members": [{"member": "Cl", "r²SCAN+rVV10": 3.35, "HSE06-D3(BJ)": 3.49, "rev-vdW-DF2": 3.02, "RPBE": 3.07}, {"member": "H", "r²SCAN+rVV10": 3.23, "HSE06-D3(BJ)": 3.24, "rev-vdW-DF2": 2.86, "RPBE": 2.92}, {"member": "none", "note": "Its own record lists a doubt.", "r²SCAN+rVV10": 1.42, "HSE06-D3(BJ)": 1.48, "rev-vdW-DF2": 1.13, "RPBE": 1.15}], "agreement": {"margin": 0.03, "all methods but RPBE": {"on_each_member's_sign": {"agree": 3, "disagree": 0}, "on_each_pair's_order": {"agree": 3, "disagree": 0}}, "all methods": {"on_each_member's_sign": {"agree": 3, "disagree": 0}, "on_each_pair's_order": {"agree": 3, "disagree": 0}}, "HSE06-D3(BJ) against r²SCAN+rVV10": {"on_each_member's_sign": {"agree": 3, "disagree": 0}, "on_each_pair's_order": {"agree": 3, "disagree": 0}, "mean_difference": 0.07, "mean_absolute_difference_as_percent_of_the_mean_size": 2.6, "mean_absolute_difference_in_changes_between_members_as_percent_of_their_mean_size": 6.7}, "rev-vdW-DF2 against r²SCAN+rVV10": {"on_each_member's_sign": {"agree": 3, "disagree": 0}, "on_each_pair's_order": {"agree": 3, "disagree": 0}, "mean_difference": -0.33, "mean_absolute_difference_as_percent_of_the_mean_size": 12.4, "mean_absolute_difference_in_changes_between_members_as_percent_of_their_mean_size": 4.1}, "RPBE against r²SCAN+rVV10": {"on_each_member's_sign": {"agree": 3, "disagree": 0}, "on_each_pair's_order": {"agree": 3, "disagree": 0}, "mean_difference": -0.287, "mean_absolute_difference_as_percent_of_the_mean_size": 10.8, "mean_absolute_difference_in_changes_between_members_as_percent_of_their_mean_size": 2.1}}}, {"quantity": "the reaction energy, in eV", "methods_and_checks": ["Plane-wave PAW DFT on slabs in the DFT code, with no zero-point terms. A learned potential proposed the structures, r²SCAN+rVV10 converged them, and any other method is a single point on those. This sort of step hasn't been checked against measurements. Where 17 of our saddles' energies from the gas were set against experiments, mostly for small molecules on silicon and metals, r²SCAN+rVV10 was off by 0.38 eV on average (70% of their mean size), and too low in 16. On the same structures the error was 0.30 eV (55%) in rev-vdW-DF2, 0.28 eV (51%) in RPBE. RPBE has no dispersion term, so can put a state that dispersion binds, as it does a large adsorbed molecule, far too high. The methods' agreement is therefore also counted without it."], "members": [{"member": "Cl", "r²SCAN+rVV10": 0.1, "HSE06-D3(BJ)": 0.13, "rev-vdW-DF2": 0.09, "RPBE": 0.02}, {"member": "H", "r²SCAN+rVV10": 0.16, "HSE06-D3(BJ)": 0.17, "rev-vdW-DF2": 0.14, "RPBE": 0.11}, {"member": "none", "note": "Its own record lists a doubt.", "r²SCAN+rVV10": -0.55, "HSE06-D3(BJ)": -0.51, "rev-vdW-DF2": -0.61, "RPBE": -0.64}], "agreement": {"margin": 0.03, "all methods but RPBE": {"on_each_member's_sign": {"agree": 3, "disagree": 0}, "on_each_pair's_order": {"agree": 3, "disagree": 0}}, "all methods": {"on_each_member's_sign": {"agree": 2, "disagree": 0, "too_close_to_tell": 1}, "on_each_pair's_order": {"agree": 3, "disagree": 0}}, "HSE06-D3(BJ) against r²SCAN+rVV10": {"on_each_member's_sign": {"agree": 3, "disagree": 0}, "on_each_pair's_order": {"agree": 3, "disagree": 0}, "mean_difference": 0.0267, "mean_absolute_difference_as_percent_of_the_mean_size": 9.9, "mean_absolute_difference_in_changes_between_members_as_percent_of_their_mean_size": 4.2}, "rev-vdW-DF2 against r²SCAN+rVV10": {"on_each_member's_sign": {"agree": 3, "disagree": 0}, "on_each_pair's_order": {"agree": 3, "disagree": 0}, "mean_difference": -0.03, "mean_absolute_difference_as_percent_of_the_mean_size": 11.1, "mean_absolute_difference_in_changes_between_members_as_percent_of_their_mean_size": 7.0}, "RPBE against r²SCAN+rVV10": {"on_each_member's_sign": {"agree": 2, "disagree": 0, "too_close_to_tell": 1}, "on_each_pair's_order": {"agree": 3, "disagree": 0}, "mean_difference": -0.0733, "mean_absolute_difference_as_percent_of_the_mean_size": 27.2, "mean_absolute_difference_in_changes_between_members_as_percent_of_their_mean_size": 5.6}}}]}